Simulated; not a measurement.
{"formula": "Sr2BiAuO6", "space_group": "C2/m", "property": "infrared spectrum", "method": {"name": "r²SCAN, from the harmonic vibrations at Γ and the Born charges", "program": "dft", "known_error": "In our tests of r²SCAN on 200 measured infrared and Raman lines of 41 crystals, half of the frequencies were within 1.6% and nine in ten within 7%, soft ones worst, but no intensity was compared with a measurement."}, "notes": ["By symmetry, the optical modes are 7Ag + 5Bg, seen in Raman spectra alone; and 6Au + 9Bu, seen in infrared spectra alone.", "Only a few kinds of bond are examined in naming a mode's motion, so it may also stretch others.", "The lines are at their harmonic, transverse frequencies. Stability away from Γ wasn't calculated. Intensities are areas, averaged over directions and for a mole of the formula as it's written. A relative one has the largest as 100, and is null where symmetry forbids the line. Brackets give the direction of the field that is absorbed. Only the main shares of the kinetic energy are given.", "The values leave out spin–orbit coupling.", "The remaining notes are on the crystal's structure and ground state.", "In our tests on compounds of Rh, Ir, Pd, Pt or Au with oxygen or a halogen, the gap in r²SCAN was typically 30 to 50% narrower than HSE06's, which may itself be too wide."], "caution": "Some of these results are doubtful; see the notes after them.", "values": {"infrared_active_lines": 15, "strongest_line_cm-1": 603, "its_intensity_km_per_mol": 1280, "total_intensity_km_per_mol": 6168, "highest_polar_longitudinal_frequency_cm-1": 692, "lines": [{"frequency_cm-1": 80, "symmetry": "Au (∥ b)", "relative_intensity": 17, "raman_active": false, "kinetic_energy": "Sr 65%, O 17%"}, {"frequency_cm-1": 110, "symmetry": "Bg", "relative_intensity": null, "raman_active": true, "kinetic_energy": "Sr 70%, O 30%"}, {"frequency_cm-1": 115, "symmetry": "Bu (⊥ b)", "relative_intensity": 3, "raman_active": false, "kinetic_energy": "Au 63%, Sr 20%"}, {"frequency_cm-1": 133, "symmetry": "Ag", "relative_intensity": null, "raman_active": true, "kinetic_energy": "Sr 99%"}, {"frequency_cm-1": 134, "symmetry": "Bu (⊥ b)", "relative_intensity": 0, "raman_active": false, "kinetic_energy": "Sr 58%, Bi 29%"}, {"frequency_cm-1": 163, "symmetry": "Bu (⊥ b)", "relative_intensity": 10, "raman_active": false, "kinetic_energy": "Bi 46%, Sr 29%"}, {"frequency_cm-1": 163, "symmetry": "Ag", "relative_intensity": null, "raman_active": true, "kinetic_energy": "Sr 99%"}, {"frequency_cm-1": 167, "symmetry": "Bg", "relative_intensity": null, "raman_active": true, "kinetic_energy": "O 95%"}, {"frequency_cm-1": 168, "symmetry": "Au (∥ b)", "relative_intensity": 0, "raman_active": false, "kinetic_energy": "Au 49%, O 30%"}, {"frequency_cm-1": 193, "symmetry": "Bu (⊥ b)", "relative_intensity": 12, "raman_active": false, "kinetic_energy": "Sr 34%, Au 34%, Bi 25%"}, {"frequency_cm-1": 204, "symmetry": "Au (∥ b)", "relative_intensity": 57, "raman_active": false, "kinetic_energy": "O 58%, Bi 38%"}, {"frequency_cm-1": 220, "symmetry": "Bg", "relative_intensity": null, "raman_active": true, "kinetic_energy": "O 75%, Sr 25%"}, {"frequency_cm-1": 256, "symmetry": "Ag", "relative_intensity": null, "raman_active": true, "kinetic_energy": "O 99%"}, {"frequency_cm-1": 276, "symmetry": "Bu (⊥ b)", "relative_intensity": 75, "raman_active": false, "kinetic_energy": "O 83%"}, {"frequency_cm-1": 295, "symmetry": "Au (∥ b)", "relative_intensity": 18, "raman_active": false, "kinetic_energy": "O 92%"}, {"frequency_cm-1": 334, "symmetry": "Ag", "relative_intensity": null, "raman_active": true, "kinetic_energy": "O 99%"}, {"frequency_cm-1": 346, "symmetry": "Bu (⊥ b)", "relative_intensity": 15, "raman_active": false, "kinetic_energy": "O 95%"}, {"frequency_cm-1": 354, "symmetry": "Bg", "relative_intensity": null, "raman_active": true, "kinetic_energy": "O 100%"}, {"frequency_cm-1": 405, "symmetry": "Au (∥ b)", "relative_intensity": 4, "raman_active": false, "kinetic_energy": "O 97%"}, {"frequency_cm-1": 410, "symmetry": "Ag", "relative_intensity": null, "raman_active": true, "kinetic_energy": "O 100%"}, {"frequency_cm-1": 435, "symmetry": "Bu (⊥ b)", "relative_intensity": 44, "raman_active": false, "kinetic_energy": "O 87%"}, {"frequency_cm-1": 555, "symmetry": "Ag", "relative_intensity": null, "raman_active": true, "kinetic_energy": "O 100%", "motion": "stretches Bi–O"}, {"frequency_cm-1": 565, "symmetry": "Bu (⊥ b)", "relative_intensity": 87, "raman_active": false, "kinetic_energy": "O 91%", "motion": "stretches Bi–O"}, {"frequency_cm-1": 603, "symmetry": "Au (∥ b)", "relative_intensity": 100, "raman_active": false, "kinetic_energy": "O 92%", "motion": "stretches Au–O"}, {"frequency_cm-1": 642, "symmetry": "Bg", "relative_intensity": null, "raman_active": true, "kinetic_energy": "O 100%", "motion": "stretches Au–O and Bi–O"}, {"frequency_cm-1": 646, "symmetry": "Bu (⊥ b)", "relative_intensity": 39, "raman_active": false, "kinetic_energy": "O 94%", "motion": "stretches Au–O"}, {"frequency_cm-1": 679, "symmetry": "Ag", "relative_intensity": null, "raman_active": true, "kinetic_energy": "O 100%", "motion": "stretches Au–O and Bi–O"}]}, "structure": {"cell": {"a": 11.363, "b": 5.587, "c": 5.153, "beta": 112.33}, "sites": [["Sr", "4i", 0.2609, 0, 0.7898], ["Bi", "2a", 0, 0, 0], ["Au", "2d", 0, 0.5, 0.5], ["O", "4i", 0.1846, 0, 0.2775], ["O", "8j", 0.0786, 0.2607, 0.8018]], "relaxed_in": "r²SCAN", "starting_structure": "a calculated one from the Alexandria database"}, "ground_state": {"method": "r²SCAN", "program": "dft", "energy_above_hull_meV_per_atom": 38, "magnetic_order": "none"}, "notes_on_the_results": {"notes": ["The second strongest line, at 565 cm⁻¹, is 87% as strong as the strongest, so a small error could make them change places.", "The Born charges, as means over directions and each element's atoms, are 2.59 for Sr, 4.97 for Bi, 2.01 for Au and −2.03 for O. A line's dipole needn't follow from the mean Born charges, since their principal values run from 3.09 to 6.03 for Bi, from −0.36 to 3.52 for Au and from −3.29 to −1.15 for O."]}, "run_times": {"this_property": ["r²SCAN DFPT Γ-point phonons, permittivity and Born charges with their ground state (10 atoms, 120 k-points, further k-points of its own for the field's response): 27 s on 16 vCPUs (AMD EPYC)."]}}